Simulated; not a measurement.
{"formula": "KAg4F7", "space_group": "Cm", "property": "orbital make-up of the electronic states", "method": {"name": "r²SCAN, with Löwdin's projections of the states", "program": "our DFT code", "known_error": "In our tests on 61 crystals, our DFT code and VASP agreed within 0.05 eV on a centre and 1 point on a share nine times in ten, but another choice of orbitals often changes a share by 10 to 60% of itself, and typically moves a centre by 0.1 eV, or by 0.3 for an early metal's d and 0.7 for a metal's p."}, "notes": ["Our DFT code projects the states on free atoms' orbitals, made orthogonal by Löwdin's method, and our own script averages over energy, so counts and shares are approximate.", "A shell's centre is the mean energy of the middle 80% of its filled states, over all its element's atoms, and its marks are the means around their 10% and 90% points. Its count includes its share of the bonds, so a formally empty shell has one too.", "What a shell has below the lowest energy that is counted, as in the 2s bands of N, O and F, is left out, so its count can be short.", "Energies are from the valence-band top, and states are counted down to −12 eV, or −17 for K 3p. A shell may have gaps between its marks, so its centre is a mean and needn't be a level. Weight in a distant band can pull a mark far out, and the centre too.", "The shares of the highest filled and the lowest empty state are means over any states that are degenerate with them. Those within 0.3 eV can differ, since a flatter band nearby can outweigh that state.", "The rest of the states lies in shells that aren't named, such as most elements' outer s, or in no orbital, as between the atoms. Most metals' empty p shells aren't projected on, so their neighbours' counts and shares take in part of that weight.", "The remaining notes are on the crystal's structure and ground state.", "r²SCAN can choose the wrong magnetic order, or give one to a crystal that really has none."], "caution": "The crystal's structure or ground state is in some doubt; see the notes after the results.", "values": {"filled_shells": {"K 3p": {"electrons_per_atom": 6.0, "centre_eV": -11.33, "lower_mark_eV": -11.6, "upper_mark_eV": -11.2}, "Ag 4d": {"electrons_per_atom": 9.6, "centre_eV": -1.79, "lower_mark_eV": -4.6, "upper_mark_eV": -0.4}, "F 2p": {"electrons_per_atom": 5.7, "centre_eV": -3.57, "lower_mark_eV": -5.1, "upper_mark_eV": -1.2}}, "shares_within_0.3_eV_of_the_valence_band_top_percent": {"Ag 4d": 72, "F 2p": 27, "the rest": 1}, "shares_within_0.3_eV_of_the_conduction_band_bottom_percent": {"Ag 4d": 59, "F 2p": 39, "the rest": 3}, "shares_of_the_highest_filled_state_percent": {"Ag 4d": 65, "F 2p": 34, "the rest": 1}, "shares_of_the_lowest_empty_state_percent": {"Ag 4d": 59, "F 2p": 37, "the rest": 4}}, "structure": {"cell": {"a": 5.71, "b": 18.566, "c": 3.405, "beta": 100.09}, "sites": [["K", "2a", 0, 0, 0], ["Ag", "4b", 0.0072, 0.3917, 0.2763], ["Ag", "4b", 0.0209, 0.2013, 0.6183], ["F", "2a", 0.6288, 0, 0.3733], ["F", "4b", 0.2268, 0.0878, 0.5852], ["F", "4b", 0.2852, 0.3696, 0.9686], ["F", "4b", 0.3625, 0.213, 0.1543]], "relaxed_in": "r²SCAN", "starting_structure": "a calculated one from the Alexandria database"}, "ground_state": {"method": "r²SCAN", "program": "our DFT code", "energy_above_hull_meV_per_atom": 6, "magnetic_order": "antiferromagnetic"}, "notes_on_the_results": {"notes": ["The highest energy at which K 3p holds most of the states is −11.06 eV, and the next band begins 5.00 eV above that.", "The remaining notes are on the crystal's structure and ground state.", "The crystal's relaxation began in space group P1 with 12 atoms in the primitive cell, and ended within 0.03 Å of the higher symmetry of space group Cm.", "Without a U, the gap in r²SCAN of a compound with moments on an open d shell can be several times too narrow."]}, "run_times": {"this_property": ["Our DFT code, r²SCAN single point with density of states (24 atoms, 120 k-points, 594-point k-mesh for the density of states, spin-polarised): 7.1 min on 16 vCPUs (Intel Xeon)."]}}